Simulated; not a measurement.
{"formula": "Sc2O2Se", "space_group": "P-3m1", "property": "spin–orbit splittings at the band edges", "method": {"name": "r²SCAN with spin–orbit coupling", "program": "dft", "known_error": "In our tests on 11 semiconductors with no atom heavier than tellurium, r²SCAN's split-off energies were typically 5% under the measured ones (in Carrier and Wei, arXiv:cond-mat/0403409), while its gaps are usually too narrow, and its spin splittings have had only one test against measurement (Sakano et al., arXiv:1205.3005)."}, "notes": ["The bands, and so the gap, were made self-consistent with spin–orbit coupling, with no atom moved.", "The crystal has an inversion, which with time reversal keeps every level twofold, so no band's spins are split.", "The remaining notes are on the crystal's structure and ground state.", "The gap in r²SCAN is typically 20 to 30% too narrow, by our tests."], "caution": "The crystal's structure or ground state is in some doubt; see the notes after the results.", "values": {"r²SCAN_gap_without_the_coupling_eV": 1.42, "r²SCAN_gap_with_the_coupling_eV": 1.29, "valence_top_at": "A", "conduction_bottom_at": "K", "valence_spin_splitting_meV": 0, "valence_spin_splitting_coefficient_α_eV_Å": 0, "conduction_spin_splitting_meV": 0, "conduction_spin_splitting_coefficient_α_eV_Å": 0}, "structure": {"cell": {"a": 3.58, "c": 6.451}, "sites": [["Sc", "2d", "1/3", "2/3", 0.296], ["O", "2d", "1/3", "2/3", 0.6256], ["Se", "1a", 0, 0, 0]], "relaxed_in": "r²SCAN", "starting_structure": "a calculated one from the Alexandria database"}, "ground_state": {"method": "r²SCAN", "program": "dft", "energy_above_hull_meV_per_atom": 11, "magnetic_order": "none"}, "notes_on_the_results": {"notes": ["Without the coupling, neither edge is a threefold level that lies clear of the other bands, so no split-off energy is given.", "The remaining notes are on the crystal's structure and ground state.", "Another structure of this formula, one built by analogy with a form of Sc₂O₂S, in space group P6_3/mmc, lies 11 meV per atom below the crystal."]}, "run_times": {"this_property": ["r²SCAN+SOC single point with band energies (5 atoms, 196 k-points, with a search for the band edges over many further k-points): 5 s on 16 vCPUs (AMD EPYC)."]}}